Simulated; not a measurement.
{"formula": "Sc2CoRhGa4", "space_group": "Amm2", "property": "Bader charges", "method": {"name": "r²SCAN, with Bader's analysis of the density", "program": "our DFT code", "known_error": "In our tests on over 100 crystals, our DFT code's and VASP's mean charges of an element differed by 0.01 e in the median, and by about 0.3 e at most, in perchlorates, where our DFT code's match a calculation with all the electrons."}, "notes": ["Sites are numbered by element in the order of the structure's list, and are given only where an element's atoms differ by 0.05 e or more.", "A Bader charge is not an oxidation state: in a salt it's usually smaller, and in an alloy it also counts how the atoms share the space.", "Our own script averages the atoms' charges, and gives any maximum of the density on a bond between two like atoms of a non-metal or metalloid to those atoms.", "Electrons between the atoms, as in an electride, count as an atom's unless the density has a maximum there.", "The remaining notes are on the crystal's structure and ground state.", "r²SCAN puts the magnetic metals Cr, Fe and Co too low in energy beside many of their compounds, so one that has been made can seem unstable, most of all where that element is among its competing phases."], "caution": "The crystal's structure or ground state is in some doubt; see the notes after the results.", "structure": {"cell": {"a": 6.506, "b": 4.113, "c": 9.542}, "sites": [["Sc", "2a", 0, 0, 0], ["Sc", "2b", 0.5, 0, 0.1539], ["Co", "2a", 0, 0, 0.2807], ["Rh", "2b", 0.5, 0, 0.872], ["Ga", "4c", 0.1922, 0, 0.7116], ["Ga", "4c", 0.2937, 0, 0.4388]], "relaxed_in": "r²SCAN", "starting_structure": "a calculated one from the Open Quantum Materials Database"}, "values": {"mean_charges_e": {"Sc": 1.58, "Co": -0.82, "Rh": -1.37, "Ga": -0.24}, "charges_of_unlike_sites_e": {"Ga1": -0.31, "Ga2": -0.18}, "mean_basin_volumes_Å3": {"Sc": 11.3, "Co": 16.1, "Rh": 21.0, "Ga": 17.0}}, "ground_state": {"method": "r²SCAN", "program": "our DFT code", "energy_above_hull_meV_per_atom": 41, "magnetic_order": "antiferromagnetic"}, "notes_on_the_results": {"notes": ["The remaining notes are on the crystal's structure and ground state.", "Only some starts reach its moments, and DFT often gives such a metal moments that the real one lacks, so this one's may not be real."]}, "run_times": {"this_property": ["Our DFT code, r²SCAN single point with Bader charges (16 atoms, 384 k-points, spin-polarised): 1.9 min on 16 vCPUs (AMD EPYC)."]}}